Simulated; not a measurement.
{"formula": "Hf3Au2", "space_group": "I4/mmm", "property": "relaxed structure and formation energy", "method": {"name": "r²SCAN", "program": "our DFT code", "known_error": "On alloys and other crystals with few anions or none in our tests, it missed measured formation enthalpies by 0.05 eV per atom and volumes by 1.5% on average. Its competing phases and elements may have used any of our builds. Put on one zero, their energies agreed within 0.13 meV per atom in nine of ten, but about one magnetic run in fifty ended in another state."}, "notes": ["A learned potential took the relaxation's first steps, and DFT finished it. No distortion of lower symmetry was looked for, except any that an order of spins or orbitals brings, so the crystal may be unstable against one.", "The values with spin–orbit coupling rest on a further run, with no atom moved. All the others leave it out. In our tests on six compounds, our DFT code and VASP differed by 0.01 eV per atom on average in the coupling's effect on the formation energy.", "The hull is built from a list of measured and predicted phases of these elements, in the same method. Most of those were relaxed by a learned potential and then loosely by DFT, which in a few left the potential's cell as it was.", "In our tests the cohesive energies of 22 transition metals missed by 0.4 eV per atom on average, and a compound carries its elements' errors in proportion.", "The states at the Fermi level are averaged over about 0.1 eV.", "A label such as Hf1 counts that element's sites, in the structure's order.", "The formation energy is relative to hcp Hf and fcc Au.", "Our list of phases has no other structure of this formula, so none was compared."], "structure": {"cell": {"a": 3.466, "c": 16.658}, "sites": [["Hf", "2a", 0, 0, 0], ["Hf", "4e", 0, 0, 0.3844], ["Au", "4e", 0, 0, 0.2009]], "relaxed_in": "r²SCAN", "before_relaxation": {"source": "a calculated one from the Alexandria database", "space_group": "I4/mmm", "cell": {"a": 3.473, "c": 16.805}, "sites": [["Hf", "2a", 0, 0, 0], ["Hf", "4e", 0, 0, 0.3852], ["Au", "4e", 0, 0, 0.2002]]}}, "values": {"formation_energy_eV_per_atom": -0.408, "energy_above_hull_meV_per_atom": 103, "cohesive_energy_eV_per_atom": 5.59, "band_gap_eV": 0.0, "states_at_fermi_level_per_eV_per_atom": 1.11, "unenhanced_sommerfeld_coefficient_mJ_per_K2_per_mol_of_atoms": 2.61, "density_g_per_cm3": 15.43, "volume_Å3_per_atom": 20.01, "magnetic_order": "none", "formation_energy_with_spin_orbit_eV_per_atom": -0.427, "band_gap_with_spin_orbit_eV": 0.0, "states_at_fermi_level_with_spin_orbit_per_eV_per_atom": 1.12, "dimensions_of_bonding": 3, "is_polar": false, "nearest_neighbours_Å": {"Hf–Au": 2.83, "Hf–Hf": 3.12}, "neighbours": {"Hf1": "12 Hf (8 at 3.12 and 4 at 3.47 Å) and 2 Au at 3.35 Å", "Hf2": "5 Au (4 at 2.83 and 1 at 3.06 Å) and 8 Hf (4 at 3.12 and 4 at 3.47 Å)", "Au": "6 Hf (4 at 2.83, 1 at 3.06 and 1 at 3.35 Å) and 4 Au at 2.95 Å"}, "lowest_mixture_of_other_formulas": [{"formula": "Hf2Au", "space_group": "I4/mmm", "share_of_atoms": 0.6, "formation_energy_eV_per_atom": -0.461, "structure_is_from": "the Materials Project"}, {"formula": "HfAu", "space_group": "P4/nmm", "share_of_atoms": 0.4, "formation_energy_eV_per_atom": -0.584, "structure_is_from": "the Materials Project"}], "energy_above_that_mixture_meV_per_atom": 103}, "notes_on_the_results": {"notes": ["No lower state came from starting with parallel or opposed spins."]}, "run_times": {"relaxation_and_ground_state": ["The learned potential PET-MAD, first guess at the structure, which DFT may not use (5 atoms): 8 s on 4 vCPUs (AMD EPYC).", "Our DFT code, r²SCAN single point, 17 runs: from 10 s (5 atoms, 400 k-points, light settings) to 84 s (10 atoms, 200 k-points, spin-polarised, light settings) on 4 vCPUs (Intel Xeon), summing to 8.9 min.", "Our DFT code, r²SCAN relaxation (5 atoms, 512 k-points, 5 steps): 18 s on 4 vCPUs (Intel Xeon).", "Our DFT code, r²SCAN single point with band energies (5 atoms, 512 k-points, bands at 198 k-points): 19 s on 4 vCPUs (Intel Xeon).", "Our DFT code, r²SCAN single point with density of states (5 atoms, 243 k-points, 1,944-point k-mesh for the density of states): 17 s on 4 vCPUs (Intel Xeon).", "Our DFT code, r²SCAN+SOC single point with density of states (5 atoms, 243 k-points, 1,944-point k-mesh for the density of states): 21 s on 16 vCPUs (Intel Xeon).", "Together these used 45 vCPU-minutes."]}}